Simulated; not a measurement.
{"title": "Dissociative adsorption, on bare Ir(111): Ni(CO)₄ dissociates at its bond to CO", "sort": "dissociative adsorption", "process": "Steps of this sort occur in chemical vapour and atomic layer deposition. These molecules and this surface are one of many combinations that were calculated for comparison, and need not be a working process.", "equation": "Ni(CO)₄ → Ni(CO)₃* + CO*", "notation": "A star marks what is bound to the surface. CO is carbonyl.", "surface": "bare Ir(111)", "molecules": ["Ni(CO)₄, tetracarbonylnickel"], "series": [{"series": "on several surfaces: Ni(CO)₄ dissociates at its bond to CO", "what_changes": "the surface", "here": "bare Ir(111)"}], "method": {"slab": "The slab was cut from the bulk crystal, with 4 atomic layers. The lowest 2 are held at the bulk's places. The cell has r²SCAN+rVV10's own lattice constants. For this record DFT relaxed all but the 32 held atoms of the slab's 64 (Ir₆₄), in a periodic cell of 10.84 by 10.84 Å at 120° (1.02 nm²) that is 27.5 Å high.", "dft": "Plane-wave PAW DFT in our DFT code, with a cutoff of 570 eV (around which the plane waves fade out), a 3×3 mesh of k-points shifted from Γ by 0.5 and 0.5 of a step, Gaussian smearing of 0.2 eV and a dipole correction. Each gas is one molecule in a box, at the same cutoff. Structures were converged on r²SCAN+rVV10's own forces, to 0.03 eV/Å unless a doubt says otherwise, by our optimiser, in which a learned potential only chooses the next point. Each energy is then a single point with a search for lower electronic states, magnetic ones included. The values in rev-vdW-DF2 and RPBE are such single points on r²SCAN+rVV10's structures, and not those methods' own minima or saddles. RPBE has no dispersion term, so can put a state that dispersion binds, as it does a large adsorbed molecule, far too high.", "search": "Paths were searched with the potential PET-MAD (PET-MAD-S 1.6, learned from r²SCAN without spin), with D3(BJ) added. From 6 choices of reacting atoms it relaxed 193 poses with the bonds half made, tried to climb from 10 of them to saddles, and drove the bonds from 20 other starts, and found 26 paths, repeats included. The choices were of these sorts: over one Ir atom; with the molecule's Ni brought to an Ir atom bonded to nine Ir, and its C to an Ir atom bonded to nine Ir; with only the ligand brought to an Ir atom bonded to nine Ir. A second learned potential made 137 further searches for saddles and relaxed 200 poses of the adsorbed gas. 6 of the lowest paths were then tried in DFT. The record gives one that runs downhill from the gas if there is one, and otherwise the lowest, preferring those without side reactions. Each saddle has a negative curvature in DFT, and was followed down on both sides. A lower path, or another reaction altogether, may exist. Any barrier between the gas and the path's start wasn't searched for in DFT.", "zero_point_terms": "They are harmonic, from the vibrations of 11 atoms at and around the reacting bonds, with all the others held. Each is for r²SCAN+rVV10's own states, and needn't suit a method whose value is between others.", "warnings": "The optimiser's points go through the program's interface for dynamics, which can warn of a trajectory's energy whenever the search jumps to an unrelated structure. A real change of electronic state at a given structure shows against its single point, and is then listed as a doubt."}, "known_errors": ["This sort of step missed our check against measurements. Against 10 barriers from the gas to the dissociation of H₂, CH₄ and NH₃ on elemental metals, derived from experiments, r²SCAN+rVV10 was off by 0.34 eV on average (55% of their mean size), and too low in 9. Of 24 differences over 0.3 eV between those cases, r²SCAN+rVV10 had the right sign in 24, and was off by 0.26 eV (35%) on average. Most of the references are for a rigid face, where ours relaxes. That of H₂ on Ru is on the way in from the gas, where ours is a later saddle. No precursor was checked.", "In 97 random steps of this kind, searched with one potential, a second search with twice the tries found a path more than 0.1 eV lower, or one with no barrier, in 16, where barriers averaged 0.9 eV. Three slower ones hadn't ended, and neither search can find a mechanism that wasn't among its routes.", "On our structures, mostly of non-metals, VASP's single points repeated 133 of r²SCAN+rVV10's barriers to 0.008 eV on average (1% of their mean size), and 159 reaction energies to 0.012 eV (1%). A finer k-mesh moved such values by under 0.01 eV on average (under 1%), and by 0.17 eV at most.", "Energies are electronic ones, extrapolated to no smearing, with no zero-point, thermal or entropy terms and no spin–orbit coupling. They hold for this slab and coverage, and the slab's size wasn't varied for this case."], "reacting_bonds": {"site_and_mechanism": "with the molecule's Ni brought to an Ir atom bonded to nine Ir, and its C to an Ir atom bonded to nine Ir", "bonds_to_break": ["Ni65–C66"], "pairs_that_the_search_drew_together": ["Ni65–Ir52", "C66–Ir51"]}, "outcome": "One saddle was found on the path.", "values": [{"quantity": "barrier", "definition": "The energy of the saddle less that of the path's start.", "eV": {"r²SCAN+rVV10": 0.02, "rev-vdW-DF2": 0.03, "RPBE": 0.02}, "agreement": "The slab's 2 methods with dispersion span 0.01 eV.", "zero_point_term_to_add_eV": {"r²SCAN+rVV10": 0.01}}, {"quantity": "saddle's energy from the gas", "definition": "The energy of the saddle less that of the reactants apart. It's negative where the saddle lies below the gas's level.", "eV": {"r²SCAN+rVV10": -4.0, "rev-vdW-DF2": -3.36, "RPBE": -1.84}, "agreement": "The slab's 2 methods with dispersion agree on the sign, and span 0.64 eV, or 16% of r²SCAN+rVV10's value. RPBE, without dispersion, has the same sign as r²SCAN+rVV10.", "zero_point_term_to_add_eV": {"r²SCAN+rVV10": 0.02}}, {"quantity": "reverse barrier", "definition": "The energy of the saddle less that of the path's end.", "eV": {"r²SCAN+rVV10": 0.48, "rev-vdW-DF2": 0.51, "RPBE": 0.53}, "agreement": "The slab's 2 methods with dispersion span 0.03 eV, or 6% of r²SCAN+rVV10's value.", "zero_point_term_to_add_eV": {"r²SCAN+rVV10": 0.0}}, {"quantity": "adsorption energy", "definition": "The energy of the path's start less that of the reactants apart. It's negative where the gas binds, before it reacts. Only places near the reacting sites were searched.", "eV": {"r²SCAN+rVV10": -4.02, "rev-vdW-DF2": -3.39, "RPBE": -1.85}, "agreement": "The slab's 2 methods with dispersion agree on the sign, and span 0.63 eV, or 16% of r²SCAN+rVV10's value. RPBE, without dispersion, has the same sign as r²SCAN+rVV10.", "zero_point_term_to_add_eV": {"r²SCAN+rVV10": 0.01}}, {"quantity": "reaction energy", "definition": "The energy of the path's end less that of the reactants apart. It's negative where the step releases energy. The product is the minimum in which this path ends, and may not be the lowest.", "eV": {"r²SCAN+rVV10": -4.48, "rev-vdW-DF2": -3.86, "RPBE": -2.36}, "agreement": "The slab's 2 methods with dispersion agree on the sign, and span 0.62 eV, or 14% of r²SCAN+rVV10's value. RPBE, without dispersion, has the same sign as r²SCAN+rVV10.", "zero_point_term_to_add_eV": {"r²SCAN+rVV10": 0.02}}], "rate_constants": {"about": "log₁₀ of rates in s⁻¹ over one saddle at one site, by harmonic transition-state theory. Each takes its method's energies, and r²SCAN+rVV10's quantum vibrations of the atoms that the zero-point terms cover, with those under 50 cm⁻¹ raised to that. The spread is that of the methods with dispersion. It isn't the whole error, since tunnelling, other paths, anharmonic motion and the other atoms' entropy are left out. None is given where a barrier is too low for the theory, or from a molecule that the method binds by under 3kT. They haven't been checked against measurements, and aren't rates of growth or etching.", "tables": [{"of": "From the path's start over the saddle. The molecule can desorb instead, so this doesn't rank gases by how readily they react.", "rates": [{"celsius": 100, "log10_per_second": {"r²SCAN+rVV10": 11.4, "rev-vdW-DF2": 11.3, "RPBE": null}, "spread_in_decades": 0.1}, {"celsius": 200, "log10_per_second": {"r²SCAN+rVV10": 11.5, "rev-vdW-DF2": 11.4, "RPBE": null}, "spread_in_decades": 0.1}, {"celsius": 300, "log10_per_second": {"r²SCAN+rVV10": 11.5, "rev-vdW-DF2": 11.5, "RPBE": null}, "spread_in_decades": 0.0}, {"celsius": 400, "log10_per_second": {"r²SCAN+rVV10": 11.6, "rev-vdW-DF2": 11.5, "RPBE": null}, "spread_in_decades": 0.1}]}, {"of": "Backwards from the path's end over the saddle.", "rates": [{"celsius": 100, "log10_per_second": {"r²SCAN+rVV10": 5.6, "rev-vdW-DF2": 5.3, "RPBE": 5.0}, "spread_in_decades": 0.3}, {"celsius": 200, "log10_per_second": {"r²SCAN+rVV10": 7.0, "rev-vdW-DF2": 6.8, "RPBE": 6.5}, "spread_in_decades": 0.2}, {"celsius": 300, "log10_per_second": {"r²SCAN+rVV10": 7.9, "rev-vdW-DF2": 7.7, "RPBE": 7.5}, "spread_in_decades": 0.2}, {"celsius": 400, "log10_per_second": {"r²SCAN+rVV10": 8.5, "rev-vdW-DF2": 8.4, "RPBE": 8.2}, "spread_in_decades": 0.1}]}]}, "notes": ["A separate search over sites and conformers found no product of this equation alone that lies more than 0.05 eV below this path's.", "In the potential, 7 of the 26 paths that were found reached the product with no saddle."], "states": {"about": "All of these are r²SCAN+rVV10's, unless a key names another method. An atom's number is its place in the cell, and a bonded neighbour is any atom within about 1.3 times the sum of the covalent radii, which at a saddle can be a mere contact. Energies count from the surface before the step, with any arriving gas far away. An imaginary wavenumber is from DFT's curvature along a direction that the optimiser's model gave, so its size is a lower limit. Stiff vibrations are the harmonic ones above 1300 cm⁻¹, of the atoms around the reacting bonds alone. Where a molecule has no bound empty level, its LUMO is a state of its box. A d band's centre is taken from 10 eV below the Fermi level to 5 eV above. The dipole is the whole cell's, and is positive where its positive end is on top.", "in_order": [{"state": "the surface before the step", "is": "a minimum", "bonded_neighbours_Å": {"Ir51": "9 Ir at 2.68 to 2.71", "Ir52": "9 Ir at 2.68 to 2.71"}, "bader_charges_e": {"Ir51": -0.07, "Ir52": -0.07}, "work_function_eV": 5.63, "d_band_centres_from_the_fermi_level_eV": {"Ir51": -2.39, "Ir52": -2.39}, "dipole_e_Å": 0.01}, {"state": "the arriving gas", "is": "a molecule of NiC₄O₄", "lengths_Å": {"Ni65–C66": 1.79}, "stiff_vibrations_per_cm": [2095, 2095, 2096, 2170], "bonded_neighbours_Å": {"Ni65": "C68 1.79, C72 1.79, C66 1.79, C70 1.79", "C66": "O67 1.14, Ni65 1.79"}, "bader_charges_e": {"Ni65": 0.61, "C66": 1.03}, "homo_lumo_gap_eV": {"r²SCAN+rVV10": 4.83}}, {"state": "the path's start", "is": "a minimum", "energy_eV": -4.02, "lengths_Å": {"Ni65–C66": 2.05, "Ni65–Ir52": 2.59, "C66–Ir51": 1.91}, "stiff_vibrations_per_cm": [1905, 1907, 1921, 2143], "bonded_neighbours_Å": {"Ir51": "C66 1.91, Ni65 2.59, 9 Ir at 2.69 to 2.86", "Ir52": "C68 1.91, Ni65 2.59, 9 Ir at 2.69 to 2.86", "Ni65": "C72 1.76, C68 2.05, C66 2.05, C70 2.07, Ir51 2.59, Ir52 2.59, Ir63 2.59", "C66": "O67 1.16, Ir51 1.91, Ni65 2.05"}, "bader_charges_e": {"Ir51": 0.04, "Ir52": 0.04, "Ni65": 0.52, "C66": 0.9, "sum over the atoms from the gas": -0.29}, "work_function_eV": 5.79, "dipole_e_Å": -0.09, "other_bonds_since_the_reactants": "Ir51–Ni65, Ir52–C68, Ir63–Ni65 and Ir63–C70 formed"}, {"state": "the saddle", "is": "a saddle", "energy_eV": -4.0, "lengths_Å": {"Ni65–C66": 2.62, "Ni65–Ir52": 2.5, "C66–Ir51": 1.84}, "imaginary_wavenumber_per_cm": 30, "stiff_vibrations_per_cm": [1866, 1885, 2015, 2141], "bonded_neighbours_Å": {"Ir51": "C66 1.84, 9 Ir at 2.71 to 2.88, Ni65 2.90", "Ir52": "C68 1.96, Ni65 2.50, 9 Ir at 2.68 to 2.88", "Ni65": "C72 1.75, C68 1.94, C70 1.95, Ir52 2.50, Ir63 2.50, Ir51 2.90", "C66": "O67 1.15, Ir51 1.84"}, "bader_charges_e": {"Ir51": 0.09, "Ir52": 0.0, "Ni65": 0.51, "C66": 0.99, "sum over the atoms from the gas": -0.29}, "work_function_eV": 5.8, "dipole_e_Å": -0.09, "other_bonds_since_the_reactants": "Ir52–C68, Ir63–Ni65 and Ir63–C70 formed"}, {"state": "the path's end", "is": "a minimum", "energy_eV": -4.48, "lengths_Å": {"Ni65–C66": 3.67, "Ni65–Ir52": 2.56, "C66–Ir51": 1.84}, "stiff_vibrations_per_cm": [1910, 1919, 2058, 2120], "bonded_neighbours_Å": {"Ir51": "C66 1.84, 9 Ir at 2.69 to 2.84", "Ir52": "C68 1.92, Ni65 2.56, 9 Ir at 2.69 to 2.84", "Ni65": "C72 1.76, C68 2.00, C70 2.01, Ir64 2.48, Ir52 2.56, Ir63 2.56", "C66": "O67 1.15, Ir51 1.84"}, "bader_charges_e": {"Ir51": 0.12, "Ir52": 0.05, "Ni65": 0.49, "C66": 1.04, "sum over the atoms from the gas": -0.22}, "work_function_eV": 5.79, "dipole_e_Å": -0.08, "other_bonds_since_the_reactants": "Ir52–C68, Ir63–Ni65, Ir63–C70 and Ir64–Ni65 formed"}]}, "structures": {"about": "Positions in Å of the reacting groups and the atoms that hold them, with the vacuum along +z. The slab is periodic in its plane, so two bonded atoms may be printed a cell apart. The minima and saddles are r²SCAN+rVV10's.", "the path's start": "Ir51 2.78 1.53 12.77; Ir52 1.36 3.99 12.77; Ir63 -0.07 1.52 12.78; Ir64 -1.39 3.94 12.56; Ni65 1.36 2.35 14.78; C66 3.14 1.33 14.64; O67 3.77 0.97 15.55; C68 1.36 4.39 14.64; O69 1.36 5.12 15.55; C70 -0.43 1.32 14.63; O71 -1.06 0.97 15.55; C72 1.35 2.34 16.54; O73 1.34 2.33 17.68", "the saddle": "Ir51 2.76 1.54 12.83; Ir52 1.36 4.00 12.75; Ir63 -0.07 1.51 12.75; Ir64 -1.39 3.93 12.57; Ni65 0.89 2.62 14.78; C66 3.15 1.31 14.62; O67 3.52 1.10 15.69; C68 1.48 4.47 14.64; O69 1.72 5.28 15.45; C70 -0.42 1.18 14.65; O71 -1.00 0.57 15.45; C72 0.97 2.57 16.53; O73 1.01 2.55 17.66", "the path's end": "Ir51 2.77 1.53 12.78; Ir52 1.39 3.97 12.77; Ir63 -0.03 1.51 12.77; Ir64 -1.40 3.94 12.56; Ni65 -0.22 3.26 14.64; C66 2.96 1.42 14.61; O67 3.08 1.35 15.75; C68 1.55 4.21 14.67; O69 2.09 4.55 15.64; C70 -0.16 1.25 14.67; O71 -0.18 0.61 15.64; C72 -1.03 3.73 16.13; O73 -1.62 4.06 17.04"}, "run_times": ["search for the step's paths with the learned potential PET-MAD and D3(BJ) (73 atoms): 1,882 s on 16 vCPUs (AMD EPYC).", "first guesses at the step's saddles with the learned potential PET-MAD and D3(BJ) (73 atoms): 260 s on 16 vCPUs (AMD EPYC).", "searches for saddles and their ends with a learned potential, and not DFT, 3 runs (73 atoms): 5 to 126 s each on one shared H100.", "turning groups about their bonds, with no energies: 2 s on 4 vCPUs (AMD EPYC).", "relaxations with a learned potential, and not DFT, 2 runs (73 atoms): 31 to 57 s each on one shared H100.", "checks of the proposed structures with the learned potential PET-MAD and D3(BJ), 2 runs (73 atoms): 18 to 82 s each on 8 vCPUs (AMD EPYC, Intel Xeon).", "r²SCAN+rVV10 relaxation in our DFT code, with the learned potential PET-MAD choosing the steps, 8 runs (64 to 73 atoms): 152 to 648 s each on 16 vCPUs (AMD EPYC, AMD EPYC 9755, Intel Xeon).", "r²SCAN+rVV10 single point in our DFT code, with a search for lower electronic states, 11 runs (64 to 73 atoms): 727 to 2,673 s each on 16 vCPUs (AMD EPYC, AMD EPYC 9755, Intel Xeon).", "r²SCAN+rVV10 relaxation of a molecule in our DFT code, with the learned potential PET-MAD choosing the steps (9 atoms): 88 s on 8 vCPUs (Intel Xeon).", "r²SCAN+rVV10 single point of a molecule in our DFT code, with a search for lower electronic states (9 atoms): 112 s on 8 vCPUs (AMD EPYC 9755).", "r²SCAN+rVV10 search for saddles and their ends in our DFT code, with the learned potential PET-MAD choosing the steps (73 atoms): 19,229 s on 16 vCPUs (AMD EPYC 9755).", "search for the lowest product with the learned potential PET-MAD and D3(BJ) (73 atoms): 249 s on 16 vCPUs (AMD EPYC).", "rev-vdW-DF2 single point of a molecule in our DFT code, with a search for lower electronic states (9 atoms): 79 s on 8 vCPUs (Intel Xeon).", "RPBE single point of a molecule in our DFT code, with a search for lower electronic states (9 atoms): 47 s on 8 vCPUs (Intel Xeon).", "rev-vdW-DF2 single point in our DFT code, with a search for lower electronic states (64 atoms): 443 s on 16 vCPUs (AMD EPYC).", "RPBE single point in our DFT code, with a search for lower electronic states (64 atoms): 446 s on 16 vCPUs (AMD EPYC).", "rev-vdW-DF2 single points on 3 structures in our DFT code, with a search for lower electronic states (73 atoms): 3,797 s on 16 vCPUs (Intel Xeon).", "RPBE single points on 3 structures in our DFT code, with a search for lower electronic states (73 atoms): 1,926 s on 16 vCPUs (Intel Xeon).", "r²SCAN+rVV10 force constants by finite differences in our DFT code, 4 runs (64 to 73 atoms): 335 to 4,935 s each on 16 vCPUs (AMD EPYC, Intel Xeon).", "r²SCAN+rVV10 force constants by finite differences in our DFT code (9 atoms): 708 s on 8 vCPUs (Intel Xeon)."]}